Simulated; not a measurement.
{"formula": "La5Ge6", "space_group": "Cmmm", "property": "surface energy and work function", "of": {"face": "(0 0 1)", "terminations": ["La2Ge4, with La3Ge2 at 2.30 Å beneath it as cut", "La3Ge2, with La2Ge4 at 2.30 Å beneath it as cut"]}, "method": {"name": "r²SCAN on a slab", "program": "dft", "known_error": "In our r²SCAN tests on four faces of Fe and Ni, work functions were 0.25 to 1.0 eV too low, and Fe's mean surface energy matched measurement; other magnets' are untested."}, "notes": ["The slab was started in the crystal's magnetic order, and no other was tried at the face.", "The surface stress is rough: in our test on one face of a metal, it went from 0.8 to 1.9 N/m with the mesh and the thickness.", "The cut breaks 28.8 La–Ge (3.15 to 3.65 Å) and 6.4 La–La (4.02 Å) bonds per nm², for the two new faces together.", "The slab's two sides differ, so its energy and stress are their means, and any pair of numbers is in the order of the terminations.", "The slab is bare and stoichiometric. A learned potential (PET-OMat) chose its cut and starting positions, from which r²SCAN relaxed it, with its middle held. A reconstruction may have been missed, and no other thickness was tried."], "caution": "The crystal's structure or ground state is in some doubt; see the notes after the results.", "structure": {"cell": {"a": 4.139, "b": 30.222, "c": 4.603}, "sites": [["La", "2a", 0, 0, 0], ["La", "4i", 0, 0.3874, 0], ["La", "4j", 0, 0.1974, 0.5], ["Ge", "4i", 0, 0.2784, 0], ["Ge", "4j", 0, 0.0938, 0.5], ["Ge", "4j", 0, 0.4587, 0.5]], "relaxed_in": "r²SCAN", "starting_structure": "a calculated one from the Alexandria database", "slab": {"atoms": 33, "thickness_A": 13.8, "surface_cell": {"a": 4.14, "b": 15.25, "gamma": 97.8}}}, "values": {"mean_surface_energy_J_per_m2": 1.24, "work_function_eV": [3.54, 3.17], "mean_tensile_surface_stress_averaged_over_directions_N_per_m": 0.9, "outer_atoms_move_out_from_slab_middle_A": [{"La": -0.08, "Ge": -0.03}, {"La": {"least": -0.33, "greatest": 0.0}, "Ge": -0.1}]}, "ground_state": {"method": "r²SCAN", "program": "dft", "energy_above_hull_meV_per_atom": 33, "magnetic_order": "ferromagnetic", "kind_of_order_is_decided_in_this_method": false}, "notes_on_the_results": {"notes": ["Another cut of this face gives 1.24 J/m².", "The remaining notes are on the crystal's structure and ground state.", "The magnetic order is undecided, since the lowest states are too close to rank with confidence. DFT often gives a metal weak moments that the real one lacks, so this one's may not be real."]}, "run_times": {"this_property": ["The learned potential PET-OMat, first guess at the structure, which DFT may not use (11 atoms): 8 s on 4 vCPUs (Intel Xeon).", "The learned potential PET-OMat, screening and relaxations of candidate slabs, 3 runs (at most 96 atoms): from 62 s (1 face) to 3.7 min (15 faces) on 16 vCPUs, summing to 5.9 min.", "r²SCAN relaxation in a fixed cell (11 atoms, 72 k-points, spin-polarised, cell with vacuum, 5 steps): 60 s on 16 vCPUs (AMD EPYC).", "r²SCAN single point (11 atoms, 168 k-points, spin-polarised, cell with vacuum): 4.1 min on 4 vCPUs (Intel Xeon 6975P-C).", "r²SCAN single point (11 atoms, 840 k-points, spin-polarised): 60 s on 16 vCPUs (AMD EPYC).", "r²SCAN relaxation in a fixed cell, 3 runs (33 atoms, spin-polarised, cell with vacuum): from 5.1 min (24 k-points, 6 steps) to 7.1 min (27 k-points, 5 steps) on 16 vCPUs (Intel Xeon), summing to 18 min.", "r²SCAN single point, 5 runs (spin-polarised): from 59 s (11 atoms, 768 k-points) to 9.6 min (33 atoms, 56 k-points, cell with vacuum) on 16 vCPUs, summing to 23 min.", "Together these used 13 vCPU-hours.", "These runs were for 4 cuts of its faces together."]}}